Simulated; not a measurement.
{"formula": "InAlAs2", "space_group": "I-42d", "property": "core-level shift in X-ray photoemission", "of": {"line": "As 3d", "reference": "arsenic, in space group 166"}, "method": {"name": "r²SCAN without spin–orbit coupling, with a core electron taken out of one atom in a supercell of 64 atoms, and the valence electrons relaxed (ΔSCF). Our own script subtracts the reference crystal's result", "program": "VASP 6.6.1, with our DFT code and pydefect 0.10.1 for a charged supercell's images", "known_error": "In our tests on 31 lines of mostly covalent crystals with a gap and no oxygen or halogen, it missed the measured shifts by 0.3 eV on average, usually too high, and by about 0.9 in diamond, AlN and ZnS, while in ionic oxides most shifts were about 1 eV too high."}, "notes": ["The hole leaves the supercell charged. The screening part includes a correction of +0.18 eV for its periodic images, with the electrons' permittivity of 9.6 to 9.8 that our DFT code gives in r²SCAN.", "Counted from the valence band's top, as the known error's measurements of such crystals are too, a shift tells as much of that top as of the atom's charge. Counted from the Fermi level, as most spectra are, the line would lie higher by up to that top's real distance from the conduction band. The top is r²SCAN's, whose error differs between kinds of state, so a small shift between two crystals with unlike tops may be the functional's.", "A positive shift is a higher binding energy than the reference's. The initial-state part is from the level's depth in the ground state, and the screening part is positive where the hole is screened less well than in the reference. Satellites, vibrations and surfaces are left out.", "The level's depth is from the crystal's own cell, and the screening part from two runs of the supercell with the same settings, with the hole and without. There the hole's atom is a species of its own, and the others may have softer PAW files.", "The reference was calculated at its measured structure.", "The remaining notes are on the crystal's structure and ground state.", "The gap in r²SCAN+rVV10 is typically 20 to 30% too narrow, by our tests."], "caution": "Some of these results are doubtful; see the notes after them.", "values": {"binding_energy_from_the_valence_band_top_eV": 40.0, "binding_energy_shift_eV": -1.7, "initial_state_part_eV": -2.07, "screening_part_eV": 0.37, "counted_from": "the valence band's top", "reference_counted_from": "the Fermi level"}, "structure": {"cell": {"a": 5.871, "c": 11.689}, "sites": [["In", "4a", 0, 0, 0], ["Al", "4b", 0, 0, 0.5], ["As", "8d", 0.2761, 0.25, 0.125]], "relaxed_in": "r²SCAN+rVV10", "starting_structure": "a calculated one from the Alexandria database"}, "ground_state": {"method": "r²SCAN+rVV10", "program": "our DFT code", "energy_above_hull_meV_per_atom": 0, "magnetic_order": "none"}, "notes_on_the_results": {"notes": ["In the supercell of the reference, arsenic, the hole raises the Fermi level by 0.2 eV, so these energies may all be too low by up to that much.", "The remaining notes are on the crystal's structure and ground state.", "An estimate puts this formula's other structure higher. It rests on a stored DFT result in our DFT code's r²SCAN, shifted by a fit to the scale of our DFT code's r²SCAN+rVV10. Only the shift depends on a structure that a learned potential relaxed."]}, "run_times": {"this_property": ["Our DFT code, r²SCAN DFPT permittivity and Born charges with their ground state (8 atoms, 5×5×5 k-mesh, 8×8×8 k-mesh for the density and further k-points of its own for the field's response): 38 s on 16 vCPUs (AMD EPYC).", "pydefect, image-charge correction: 3 s on 4 vCPUs (Intel Xeon).", "Its runs, timed or not, include those on its reference."]}}